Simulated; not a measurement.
{"formula": "Sr2RuGa", "space_group": "R3m", "property": "relaxed structure and formation energy", "method": {"name": "r²SCAN+rVV10", "program": "dft", "known_error": "On layered crystals in our tests, it missed measured formation enthalpies by 0.08 eV per atom and volumes by 1.9% on average. Its competing phases and elements may have used any of our builds. Put on one zero, their energies agreed within 0.13 meV per atom in nine of ten, but about one magnetic run in fifty ended in another state."}, "notes": ["A learned potential took the relaxation's first steps, and DFT finished it. No distortion of lower symmetry was looked for, except any that an order of spins or orbitals brings, so the crystal may be unstable against one.", "The hull is built from a list of measured and predicted phases of these elements, in the same method. Most of those were relaxed by a learned potential and then loosely by DFT, which in a few left the potential's cell as it was.", "In our tests the cohesive energies of 22 transition metals missed by 0.4 eV per atom on average, and a compound carries its elements' errors in proportion.", "The states at the Fermi level are averaged over about 0.1 eV.", "A label such as Sr1 counts that element's sites, in the structure's order.", "Our list of phases has no other structure of this formula, so none was compared."], "caution": "Some of these results are doubtful; see the notes after them.", "structure": {"cell": {"a": 4.265, "c": 24.538}, "sites": [["Sr", "3a", 0, 0, 0], ["Sr", "3a", 0, 0, 0.1712], ["Ru", "3a", 0, 0, 0.4187], ["Ga", "3a", 0, 0, 0.7523]], "relaxed_in": "r²SCAN+rVV10", "before_relaxation": {"source": "a calculated one from the Alexandria database", "space_group": "R3m", "cell": {"a": 4.331, "c": 24.432}, "sites": [["Sr", "3a", 0, 0, 0], ["Sr", "3a", 0, 0, 0.1702], ["Ru", "3a", 0, 0, 0.4182], ["Ga", "3a", 0, 0, 0.7518]]}}, "values": {"formation_energy_eV_per_atom": -0.2, "energy_above_hull_meV_per_atom": 59, "cohesive_energy_eV_per_atom": 3.6, "band_gap_eV": 0.0, "states_at_fermi_level_per_eV_per_atom": 0.65, "unenhanced_sommerfeld_coefficient_mJ_per_K2_per_mol_of_atoms": 1.52, "density_g_per_cm3": 4.46, "volume_Å3_per_atom": 32.22, "magnetic_order": "antiferromagnetic", "kind_of_order_is_decided_in_this_method": true, "net_moment_μB_per_formula_unit": 0.0, "dimensions_of_bonding": 2, "is_polar": true, "nearest_neighbours_Å": {"Ru–Ga": 2.46, "Sr–Ru": 3.23, "Sr–Ga": 3.24}, "neighbours": {"Sr1": "3 Ru at 3.23 Å and 3 Ga at 3.24 Å", "Sr2": "3 Ga at 3.24 Å and 3 Ru at 3.24 Å", "Ru": "3 Ga at 2.46 Å and 6 Sr (3 at 3.23 and 3 at 3.24 Å)", "Ga": "3 Ru at 2.46 Å and 6 Sr at 3.24 Å"}, "lowest_mixture_of_other_formulas": [{"formula": "Sr8Ga7", "space_group": "P2_13", "share_of_atoms": 0.536, "formation_energy_eV_per_atom": -0.483, "structure_is_from": "the Materials Project"}, {"formula": "Ru", "share_of_atoms": 0.25}, {"formula": "Sr", "share_of_atoms": 0.214}], "energy_above_that_mixture_meV_per_atom": 59}, "notes_on_the_results": {"notes": ["The strongest bonds, judged by their lengths, form layers, and the shortest contact between those is Sr–Sr at 4.68 Å.", "The formation energy is relative to fcc Sr (ferromagnetic in r²SCAN+rVV10, unlike the real metal; the moments lower that metal by about 8 meV per Sr atom), hcp Ru and α-Ga.", "Only some starts reach its moments, and DFT often gives such a metal moments that the real one lacks, so this one's may not be real.", "In its magnetic order, a distortion strains the crystal by up to 0.2%, which is averaged out in the structure that is given."]}, "run_times": {"relaxation_and_ground_state": ["The learned potential PET-MAD, first guess at the structure, which DFT may not use (4 atoms): 15 s on 4 vCPUs (AMD EPYC).", "r²SCAN+rVV10 single point, 5 runs: from 6 s (4 atoms, 256 k-points, light settings) to 29 s (8 atoms, 128 k-points, spin-polarised, light settings) on 4 vCPUs (AMD EPYC), summing to 80 s.", "r²SCAN+rVV10 single point, 2 runs (8 atoms, 128 k-points, spin-polarised, light settings): 14 to 19 s each on 16 vCPUs (AMD EPYC).", "r²SCAN+rVV10 relaxation, 4 runs: from 20 s (4 atoms, 338 k-points, spin-polarised, 5 steps) to 3.3 min (8 atoms, 1,024 k-points, spin-polarised, 5 steps) on 16 vCPUs (AMD EPYC), summing to 4.4 min.", "r²SCAN+rVV10 single point with band energies (8 atoms, 1,024 k-points, bands at 276 k-points, spin-polarised): 95 s on 16 vCPUs (AMD EPYC).", "Together these used 1.8 vCPU-hours."]}}